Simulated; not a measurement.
{"defect": "Y in place of Hf", "place": "3.1 Å from the electrode's outer plane at interface 1, in the monoclinic HfO₂", "stack": "monoclinic HfO₂(010) between TiN(001) electrodes with 7.5 more O per nm²", "series": ["Y in place of the oxide's cation, in a stack of monoclinic HfO₂(010) between TiN(001) electrodes with 7.5 more O per nm², by its depth", "Impurities in place of the oxide's cation at interface 1, in a stack of monoclinic HfO₂(010) between TiN(001) electrodes with 7.5 more O per nm², by the element", "Y in place of the oxide's cation at the interface, for monoclinic HfO₂ between electrodes, by the electrode"], "model": "The clean cell has 304 atoms and an area of 107 Å², with sides of 10.6 and 10.7 Å. It repeats the electrode and the oxide with no vacuum, so it's a shorted capacitor with two interfaces, whose outer planes of metal are 21.9 Å apart. The electrode is 5 atomic planes of rock-salt TiN(001). It's strained by +2.5% and −3.0% in the plane, to fit the oxide, which has r²SCAN's lattice. The oxide has 8 O atoms beyond its formula for each interface. From interface 1 to 2, its planes of 8 cations have 16, 16, 16, 16, 16, 16, 16 and 16 O atoms before, between and after them. The learned potential PET-MAD annealed its faces from 2200 K, with springs that kept the electrode whole and the layers from mixing. r²SCAN took the lowest of 3 such stacks, tried 14 local disturbances on it (none of the last round lowered it by over 0.06 eV), and relaxed its atoms and period. It is one model, and a real interface has many structures.", "method": "Plane-wave PAW DFT, with waves that fade out about a cutoff of 510 eV and end at 561, a shifted 2×2×1 k-mesh and 0.2 eV of Gaussian smearing, extrapolated to none. The meta-GGA r²SCAN relaxed all the atoms. The screened hybrid HSE06, the meta-GGA LAK and the GGA PBEsol are single points on its structures. Each functional's last run had a search for lower electronic states, and a free spin unless a note says otherwise. A hybrid gives the oxide the widest gap of these, and is the least suited to the metal. The learned potential PET-MAD relaxed 14 starts at this site. r²SCAN relaxed 2 of the resulting forms. Before r²SCAN's lowest form was chosen, another learned potential relaxed 64 distortions of the best so far, which gave no new form to try. The lattice is the clean stack's. Every formation energy includes r²SCAN's step to a 4×4×1 mesh, which is +0.03 eV. The oxide's band edges are its bulk's in the same functional, lined up by the potential at its inner atoms. The cell is neutral, so any charge on the defect comes from the electrodes, whose Fermi level sets it. Every value is for this cell's 9.4 × 10¹³ defects per cm², with no correction to a lone defect. Inside the oxide that density favours smaller charges, lowers a positive defect's levels and raises a negative one's. No value has vibrations or temperature.", "known_errors": "Against 10 measured barriers for electrons, in stacks with stoichiometric interfaces, HSE06 was 1.34 eV off on average (42% of their size), mostly too low. That failed our check, as it did no better between like cases than predicting no change. Against 8 measured barriers for electrons, in stacks with oxidised interfaces, HSE06 was 0.80 eV off on average (25% of their size), mostly too low. That failed our check, as it did no better between like cases than predicting no change. A defect's shift of the barrier had the measured sign in 9 of 9 cases in HSE06, as a median over sites, though 7 of those medians were under 0.1 eV. No formation energy or size of a shift was checked. Where this model's barriers differ from a real gate's, a defect inside the oxide can take another charge there, and its energy differs by about its charge times that. In r²SCAN, doubling the cell's area (at one k-point) lowered the formation energies of charged defects inside the oxide by 0.07 to 0.21 eV in HfO₂ (four cases, averaging 3.5% of their mean size) and by 0.4 to 0.5 eV in SiO₂ (three, 23%). It moved two in amorphous Al₂O₃ by −0.1 and +0.7 eV, the second of which had rebuilt the small cell's glass, and two at an interface by up to 0.06 eV. A harder search, from other random starts, agreed within 0.02 eV in 22 of 23 sampled cases, and lowered one O vacancy in a glass by 1.4 eV (23%). Both used only PET-MAD. Further starts from another learned potential lowered 5 of 50 cases by over 0.1 eV, by a median of 0.4 eV (19%) and up to 4.8, and the method says whether this case had those. No search annealed, so a lower form can still be missed, above all in a glass.", "notes": ["In r²SCAN the bonding also changed over 5 Å from the defect (N99–Ti103), which is particular to this model, and the bands' shifts include that dipole."], "conventions": "A formation energy exchanges atoms with hcp Y and hcp Hf. A solid element has its r²SCAN structure and no spin, and a hybrid's energy for a metal is a doubtful zero. Edges and peaks count from the Fermi level, and the near atoms' places from the defect, with z rising through the oxide from interface 1 to 2. The barrier runs from the Fermi level to the oxide's conduction edge. The bands' shift fades towards a far electrode because the two are shorted. The barrier's shift follows that of the bands back to the nearer interface, and a positive one raises the electrode's effective work function. A peak is one in the density of Kohn–Sham states on the oxide's atoms near the defect, between −5 and +2.8 eV, and isn't a charge transition level. An orbital of both spins that lay wholly on those atoms would count as two states.", "the_site_in_the_clean_stack_in_r²SCAN": [{"atom": "Hf130", "bonds_angstrom": ["O 2.04", "O 2.06", "O 2.08", "O 2.09", "O 2.10", "O 2.17", "O 2.35"], "bader_charge": 2.7}], "formation_energy_eV": {"HSE06": 0.57, "LAK": 0.7, "r²SCAN": 0.62, "PBEsol": 0.58}, "electron_barrier_of_the_clean_interface_eV": {"HSE06": 2.23, "LAK": 2.04, "r²SCAN": 1.93, "PBEsol": 1.67}, "shift_of_that_barrier_eV": {"HSE06": 0.17, "LAK": 0.14, "r²SCAN": 0.14, "PBEsol": 0.12}, "agreement_of_the_functionals": {"formation_energy": "the same sign in all, with a spread of 0.13 eV, or 21% of its mean size", "shift_of_the_barrier": "the same sign in all, with a spread of 0.05 eV, or 35% of its mean size"}, "relaxed_structure": {"r²SCAN": {"bonds_angstrom": {"Y305": {"O126": 2.18, "O138": 2.19, "O142": 2.19, "O293": 2.23, "O292": 2.26, "O124": 2.33, "O149": 2.39, "O146": 2.92}}, "new_bonds_between_host_atoms_angstrom": {"N99–Ti103": 2.45, "N100–Ti103": 2.28}, "broken_bonds_angstrom": {"N100–Ti112": 2.83}, "largest_move_of_a_host_atom_angstrom": {"within 5 Å": 0.39, "beyond": 0.35}, "near_atoms_angstrom": {"Y305": [0.0, 0.0, 0.0], "O126": [1.77, 0.6, -1.12], "O138": [1.18, 1.24, 1.36], "O142": [-0.66, -1.5, 1.44], "O293": [0.53, -1.7, -1.34], "O292": [-1.09, 1.48, -1.31], "O124": [-1.8, -1.03, -1.06], "O149": [-1.59, 1.07, 1.43], "O146": [2.08, -1.51, 1.4], "Ti118": [1.81, -0.65, -2.51], "Ti112": [-2.3, 0.17, -2.3], "N107": [-0.3, -0.03, -3.28], "Hf134": [2.54, 2.13, 0.07], "Hf135": [-2.03, -2.65, 0.36], "Hf153": [-0.1, 2.27, 2.49], "O294": [0.92, 3.12, -1.27], "Hf157": [-1.99, -0.48, 2.84]}}}, "other_minima_without_the_electronic_search": {"r²SCAN": [{"eV_higher": 0.06, "bonded_to": "eight O"}]}, "electrons": {"HSE06": {"oxide_edges_nearest_the_defect_in_the_clean_stack_eV": {"valence": -3.45, "conduction": 2.23}, "those_edges_as_the_layer_of_defects_shifts_them_eV": {"valence": -3.32, "conduction": 2.37}, "peaks_that_it_adds_in_that_gap": "none found", "bader_electrons_gained_by_the_electrode": -0.32, "bader_charges": {"Y305": 2.25, "O126": -1.28, "O138": -1.37, "O142": -1.4, "O293": -1.16, "O292": -1.29, "O124": -1.21}, "their_changes_from_the_clean_stack": {"O126": 0.01, "O138": -0.01, "O142": 0.0, "O293": 0.02, "O292": 0.01, "O124": 0.08}, "spin_on_the_near_atoms_muB": 0.0, "shift_of_the_oxide's_bands_eV_by_distance_from_that_interface": {"5 Å": 0.14, "8 Å": 0.12, "11 Å": 0.09, "15 Å": 0.06, "18 Å": 0.04}}, "LAK": {"oxide_edges_nearest_the_defect_in_the_clean_stack_eV": {"valence": -2.76, "conduction": 2.04}, "those_edges_as_the_layer_of_defects_shifts_them_eV": {"valence": -2.65, "conduction": 2.15}, "peaks_that_it_adds_in_that_gap": "none found", "bader_electrons_gained_by_the_electrode": -0.32, "bader_charges": {"Y305": 2.25, "O126": -1.27, "O138": -1.37, "O142": -1.4, "O293": -1.15, "O292": -1.28, "O124": -1.21}, "their_changes_from_the_clean_stack": {"O126": 0.01, "O138": -0.01, "O142": 0.0, "O293": 0.02, "O292": 0.01, "O124": 0.08}, "spin_on_the_near_atoms_muB": 0.0, "shift_of_the_oxide's_bands_eV_by_distance_from_that_interface": {"5 Å": 0.11, "8 Å": 0.09, "11 Å": 0.07, "15 Å": 0.05, "18 Å": 0.03}}, "r²SCAN": {"oxide_edges_nearest_the_defect_in_the_clean_stack_eV": {"valence": -2.65, "conduction": 1.93}, "those_edges_as_the_layer_of_defects_shifts_them_eV": {"valence": -2.54, "conduction": 2.04}, "peaks_that_it_adds_in_that_gap": "none found", "bader_electrons_gained_by_the_electrode": -0.31, "bader_charges": {"Y305": 2.22, "O126": -1.25, "O138": -1.34, "O142": -1.38, "O293": -1.13, "O292": -1.26, "O124": -1.18}, "their_changes_from_the_clean_stack": {"O126": 0.0, "O138": -0.01, "O142": 0.0, "O293": 0.02, "O292": 0.01, "O124": 0.08}, "spin_on_the_near_atoms_muB": 0.0, "shift_of_the_oxide's_bands_eV_by_distance_from_that_interface": {"5 Å": 0.11, "8 Å": 0.09, "11 Å": 0.07, "15 Å": 0.05, "18 Å": 0.03}}, "PBEsol": {"oxide_edges_nearest_the_defect_in_the_clean_stack_eV": {"valence": -2.3, "conduction": 1.67}, "those_edges_as_the_layer_of_defects_shifts_them_eV": {"valence": -2.2, "conduction": 1.77}, "peaks_that_it_adds_in_that_gap": "none found", "bader_electrons_gained_by_the_electrode": -0.29, "bader_charges": {"Y305": 2.15, "O126": -1.19, "O138": -1.29, "O142": -1.32, "O293": -1.08, "O292": -1.21, "O124": -1.13}, "their_changes_from_the_clean_stack": {"O126": 0.0, "O138": -0.01, "O142": 0.0, "O293": 0.02, "O292": 0.01, "O124": 0.08}, "spin_on_the_near_atoms_muB": 0.0, "shift_of_the_oxide's_bands_eV_by_distance_from_that_interface": {"5 Å": 0.1, "8 Å": 0.08, "11 Å": 0.06, "15 Å": 0.04, "18 Å": 0.02}}}, "run_times": ["search of the defect's forms with the learned potential PET-MAD (304 atoms): 235 s on 16 vCPUs (AMD EPYC).", "relaxation with r²SCAN, 4 runs (304 atoms): 142 to 769 s each on 16 vCPUs (AMD EPYC, AMD EPYC 9755, Intel Xeon 6975P-C).", "single point with r²SCAN, 4 runs (304 atoms): 328 to 1,076 s each on 32 vCPUs (AMD EPYC, Intel Xeon).", "relaxations with a learned potential, and not DFT (304 atoms): 14 s on one shared H100.", "single point with HSE06 (304 atoms): 545 s on one H200.", "run in the DFT code that needed a larger machine (304 atoms): 1,439 s on 60 vCPUs (AMD EPYC).", "single point with HSE06 (304 atoms): 594 s on one H100.", "single point with LAK, 2 runs (304 atoms): 719 to 1,619 s each on 32 vCPUs (AMD EPYC, AMD EPYC 9755).", "single point with PBEsol, 2 runs (304 atoms): 434 to 1,783 s each on 32 vCPUs (AMD EPYC, Intel Xeon)."]}